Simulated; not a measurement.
{"formula": "ThOSe", "space_group": "P4/nmm", "property": "point defect", "of": {"defect": "Se vacancy"}, "method": {"name": "DD-RSH-CAM supercell at one k-point, with the atoms held where r²SCAN left them after a search in PBEsol, and corrected for its size", "program": "VASP 6.6.1, with our DFT code for the band gap and the permittivities, and pydefect 0.10.1 for the correction", "known_error": "Seven anion vacancies' levels were 0.2 eV from measured ones on average."}, "notes": ["Charges from +2 to 0 were calculated, in a supercell of 48 atoms whose images lie 10.7 Å apart. There, at one mean-value k-point, away from Γ, VASP relaxed five defect structures with PBEsol, and then, with r²SCAN, the best at each charge that the defect held. A relaxation stops, often at its first step in the second functional, once it is predicted to gain under 4 meV more in the first or 8 meV in the second, and that gain is counted. One that runs out of steps may have up to 50 meV left. The size correction (after Kumagai and Oba) uses a static permittivity of 22 to 26 by axis.", "The remaining notes are on the crystal's structure and ground state.", "The gap in r²SCAN is typically 20 to 30% too narrow, by our tests.", "With spin–orbit coupling a gap in r²SCAN is usually too narrow, so it needn't be nearer the real one than the gap without."], "caution": "Some of these results are doubtful; see the notes after them.", "values": {"host_band_gap_eV": 1.77, "stable_charges": [2, 1, 0], "further_charges_may_be_stable": true, "transition_levels": [{"charges": "+2/+1", "above_valence_band_eV": 1.71, "below_conduction_band_eV": 0.06}, {"charges": "+1/0", "above_valence_band_eV": null, "below_conduction_band_eV": null}]}, "structure": {"origin_choice": 2, "cell": {"a": 4.038, "c": 7.071}, "sites": [["Th", "2c", 0.25, 0.25, 0.1876], ["O", "2a", 0.75, 0.25, 0], ["Se", "2c", 0.25, 0.25, 0.6384]], "relaxed_in": "r²SCAN", "starting_structure": "a measured one from the Crystallography Open Database"}, "ground_state": {"method": "r²SCAN", "program": "our DFT code", "energy_above_hull_meV_per_atom": 0, "magnetic_order": "none"}, "notes_on_the_results": {"notes": ["VASP then ran DD-RSH-CAM on three of the defect's structures and on the perfect cell, with the atoms held. Those are the states that were stable in r²SCAN or might become so, and the hybrid hasn't tested any other charge. The valence-band top is the perfect cell's highest level, moved by r²SCAN's step from its k-point to the true top, and the gap of 1.8 eV is DD-RSH-CAM's by our DFT code. These values leave out spin–orbit coupling, which narrows the ground state's gap by 0.20 eV. DD-RSH-CAM's share of exact exchange falls from 100% at short range to 13% at long range, which is the inverse of the crystal's electronic permittivity, and is half way between at 0.3 Å. Where a band edge is made of f levels, DD-RSH-CAM's gap can be far too wide. In our tests of CeO₂ and ThO₂, whose f shells are empty, it is 5.0 and 7.3 eV, where HSE06 gives 3.6 and 6.1.", "As the Fermi level rises through the gap, the defect's charge goes from +2 to +1, then 0. (+2/+1) lies 1.71 eV above the valence-band top and 0.06 eV below the conduction-band bottom. (+1/0) isn't settled: at a charge of 0, a further electron may well be held like the one before it, but this method can't show by how much. It isn't known whether the defect can turn negative.", "Counting from the valence-band top, the study from r²SCAN's energies, in HSE06's gap of 1.6 eV, has (+2/+1) at 1.52 eV; (+1/0) not settled. That puts (+2/+1) 0.09 eV below HSE06's conduction-band bottom.", "At a charge of +2, its 5 nearest Th (at first 3.11 to 3.19 Å away) move about 0.1 Å outwards, its 4 nearest O (at first 3.26 Å away) move about 0.15 Å inwards, and its 4 nearest Se (at first 3.46 Å away) move about 0.15 Å inwards. At a charge of +1, with one unpaired electron and 73% of the atoms' spin on five Th, its 5 nearest Th (at first 3.11 to 3.19 Å away) move about 0.05 Å outwards, its 4 nearest O (at first 3.26 Å away) move about 0.05 Å inwards, and its 4 nearest Se (at first 3.46 Å away) move about 0.1 Å inwards.", "Much of the conduction-band bottom lies on Th, whose 5f levels r²SCAN misplaces, so the defect's levels are less sure than usual.", "These further numbers aren't settled. By DD-RSH-CAM's own states, at +2, +1 and 0, (+1/0) lies 0.47 eV inside the conduction band."]}, "run_times": {"this_property": ["Our DFT code, r²SCAN DFPT permittivity and Born charges with their ground state (6 atoms, 192 k-points, further k-points of its own for the field's response): 30 s on 4 vCPUs (AMD EPYC).", "Our DFT code, RPA@r²SCAN dielectric matrix at one q-point with its ground state (6 atoms, 4 k-points, 1,035 empty bands, 150 eV screening cutoff): 7 s on 16 vCPUs (AMD EPYC).", "Our DFT code, DD-RSH-CAM single point (6 atoms, 128 k-points): 18 s on 16 vCPUs (AMD EPYC).", "Our DFT code, r²SCAN single point (6 atoms, 72 k-points): 6 s on 4 vCPUs (AMD EPYC).", "Our DFT code, HSE06 single point (6 atoms, 128 k-points): 35 s on 16 vCPUs (AMD EPYC).", "Our DFT code, r²SCAN single point with band energies (6 atoms, 144 k-points, bands at 4 k-points): 7 s on 4 vCPUs (AMD EPYC).", "Our DFT code, r²SCAN DFPT Γ-point phonons, permittivity and Born charges with their ground state (6 atoms, 192 k-points, further k-points of its own for the field's response): 34 s on 16 vCPUs (AMD EPYC).", "pydefect, finite-size charge corrections, 7 runs: 2 to 3 s each on 4 vCPUs, summing to 18 s.", "Its runs, timed or not, include those on the perfect crystal, and the semilocal search for the defect's structures."]}}